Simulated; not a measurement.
{"material": "amorphous W₄₀Pb₃₆Te₂₄ oxide", "nominal_atomic_percent": {"O": 67.11, "Pb": 11.84, "Te": 7.89, "W": 13.16}, "how_its_cells_were_made": "The learned potential PET-MAD-S 1.6 cooled 6 melts of about 101 atoms (starting temperature 3800 to 4400 K) at 84 to 97 K/ps, with its pressure corrected to DFT's, to 45% of their starting temperature, and then to 300 K in a few ps. VASP, in r²SCAN+rVV10 without spin, then relaxed each glass's atoms and volume at 0 K. Springs kept the hot anions from pairing. So fast a quench leaves more disorder than a real glass has, and the composition may really crystallise or unmix.", "cell": "Number 3 of 6. One cell's values scatter about the glass's.", "atoms_in_the_cell": {"O": 67, "Pb": 12, "Te": 8, "W": 13}, "structure": {"method": "A learned potential's quench, last relaxed in r²SCAN+rVV10 by our DFT code.", "cubic_cell_side_angstrom": 11.806, "positions_angstrom": {"O": [[9.65, 0.33, 9.24], [1.23, 11.7, 2.39], [0.25, 6.71, 8.19], [6.65, 10.54, 11.23], [7.66, 10.36, 8.38], [4.34, 5.43, 5.81], [4.29, 10.34, 0.09], [8.06, 8.06, 6.77], [8.21, 5.01, 1.57], [3.92, 2.63, 2.41], [0.2, 9.3, 4.23], [2.95, 9.54, 2.87], [1.16, 11.39, 5.29], [5.02, 4.87, 3.11], [4.49, 11.32, 9.26], [3.9, 7.84, 0.88], [11.35, 1.7, 7.29], [6.95, 0.75, 10.01], [10.14, 5.6, 3.6], [8.19, 8.54, 2.14], [7.37, 11.55, 2.62], [2.93, 9.27, 8.48], [3.68, 8.85, 5.47], [9.56, 2.96, 4.37], [5.31, 7.83, 7.57], [11.49, 1.81, 11.67], [5.58, 5.82, 0.68], [1.2, 6.18, 5.16], [8.97, 2.81, 11.47], [7.62, 4.75, 4.27], [4.66, 7.39, 3.33], [9.45, 5.81, 8.14], [10.96, 9.92, 2.03], [6.88, 1.69, 4.62], [3.8, 6.07, 9.37], [5.68, 9.59, 2.18], [2.73, 6.97, 7.23], [8.93, 9.61, 10.47], [2.76, 5.53, 1.64], [10.63, 6.48, 10.79], [6.42, 8.99, 4.52], [4.79, 11.01, 4.23], [2.22, 4.2, 7.35], [2.01, 10.88, 10.7], [0.35, 7.34, 2.12], [10.55, 3.54, 1.87], [3.18, 11.56, 6.99], [6.17, 1.32, 7.24], [2.32, 1.26, 9.14], [0.27, 2.26, 4.79], [8.17, 2.44, 2.32], [0.8, 10.95, 8.19], [10.19, 8.86, 8.19], [9.06, 0.24, 0.05], [9.0, 1.7, 6.46], [1.01, 4.7, 10.12], [1.52, 7.55, 10.6], [10.18, 0.8, 2.26], [2.6, 4.15, 4.5], [6.58, 5.35, 7.68], [8.89, 10.06, 4.26], [7.61, 5.12, 10.59], [3.23, 1.38, 4.63], [10.94, 4.33, 6.42], [4.87, 8.45, 10.16], [7.77, 7.37, 9.44], [8.27, 3.39, 8.53]], "Pb": [[6.83, 3.66, 0.36], [5.47, 10.96, 6.91], [6.31, 6.66, 5.6], [0.82, 5.02, 2.98], [3.03, 3.9, 9.48], [10.64, 6.69, 6.42], [8.53, 7.06, 11.69], [1.63, 9.04, 6.49], [10.45, 2.57, 9.47], [3.53, 0.35, 2.47], [10.5, 11.23, 7.29], [1.83, 9.14, 0.67]], "Te": [[4.27, 3.32, 4.08], [11.66, 11.22, 3.5], [7.24, 2.5, 6.36], [8.47, 1.03, 3.59], [5.47, 8.85, 0.32], [2.08, 1.04, 6.06], [5.3, 0.06, 10.88], [10.85, 8.29, 3.03]], "W": [[8.42, 8.7, 8.37], [10.12, 2.08, 0.89], [4.02, 7.74, 8.75], [7.5, 9.73, 3.23], [10.74, 2.69, 5.87], [4.36, 9.29, 3.88], [2.37, 11.31, 9.05], [7.93, 5.14, 8.79], [8.43, 11.34, 10.38], [0.38, 6.38, 9.94], [8.92, 4.4, 3.14], [4.37, 6.17, 1.94], [2.59, 5.49, 6.16]]}}, "density": {"method": "The volume that VASP's r²SCAN+rVV10 gave after the learned potential's quench.", "known_error": "It was 4% from the measured density (root mean square) in 45 oxide glasses and dense films.", "g_per_cm3": 7.03}, "thermal_conductivity": {"method": "Calculated by the harmonic theory of Allen and Feldman, in r²SCAN+rVV10 without spin, by our plane-wave PAW DFT code. That relaxed the cell's atoms again at its volume, to 0.003 eV/Å, and found its force constants by perturbation theory, at 500 eV and Γ. They were interpolated to 4×4×4 wavevectors, with the long-ranged forces of the Born charges. A mode's diffusivity sums its couplings to the others by the heat flux, and we gave that sum's delta function a Gaussian's standard deviation of 0.89 meV, which is four spacings of the lower half of the modes. The modes have Bose–Einstein statistics, and the structure is frozen at every temperature. Anharmonicity, the long free paths of sound waves, any electrons' heat and a film's interfaces are left out.", "known_error": "It usually reads low, and it failed its check on films. For about 55 bulk oxide glasses at room temperature, it gave a median 0.8 of the measured value, and 0.65 to 1.1 for eight in ten. About a quarter of those were measured as diffusivities, which we multiplied by our own heat capacities. For 19 oxide and nitride films the median was 0.8 too, but that range was 0.5 to 1.6, and it predicted the changes between one laboratory's films no better than assuming none. In–Zn and In–Ga–Zn oxides read 0.45 to 0.75, and no oxide of Hf or Zr could be checked. Other temperatures are nearly unchecked, and the cold values can be much lower still, as Si₃N₄'s was at 100 K.", "at_300_k_w_per_m_k": 0.412, "along_x_y_and_z_at_300_k_w_per_m_k": [0.391, 0.42, 0.426], "by_temperature_w_per_m_k": {"100 K": 0.255, "150 K": 0.315, "200 K": 0.358, "250 K": 0.389, "300 K": 0.412, "400 K": 0.444, "500 K": 0.463, "600 K": 0.475}}, "dielectric_response": {"method": "Perturbation theory in r²SCAN+rVV10 by our DFT code, on a shifted 2×2×2 mesh, with the ions' part from the harmonic modes at Γ. One soft mode can dominate that part in a cell.", "known_error": "These weren't themselves checked against measurements. In 356 oxide cells both constants were a median 2% above those of a method in VASP, whose static constant erred by about 25% against measured oxides. That one was 1.6 to 1.8 times too high for five of nine films with much La or Zr, and only 0.4 to 0.6 of the four highest measured constants, those of Nb₂O₅, SrTa₂O₆, LaLuO₃ and a bismuth borate.", "electronic_dielectric_constant": 4.26, "static_dielectric_constant": 19.5, "mean_born_charges_e": {"O": -2.15, "Pb": 3.46, "Te": 4.12, "W": 5.34}}, "run_times": ["r²SCAN+rVV10 relaxation, perturbation theory with a field and Allen–Feldman sums in our DFT code (100 atoms): 907 s on 16 vCPUs (AMD EPYC)."]}